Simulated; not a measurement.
{"formula": "Zr3SeCl7", "space_group": "P3m1", "property": "magnetic ground state among collinear orders", "method": {"name": "r²SCAN+rVV10", "program": "dft", "known_error": "On insulators without a U in our tests, it told rightly whether a magnet has a net moment or is an antiferromagnet in 124 of 135, missed measured ordered moments by 0.4 μB on average, and gave an order to 9 of 22 that really have none. Its competing phases and elements may have used any of our builds. Put on one zero, their energies agreed within 0.13 meV per atom in nine of ten, but about one magnetic run in fifty ended in another state."}, "notes": ["The moments are spins alone, and a site's is that within a sphere whose radius is about 0.4 of its atom's shortest bond.", "Without a U, the gap in r²SCAN+rVV10 of a compound with moments on an open d shell can be several times too narrow."], "caution": "Some of these results are doubtful; see the notes after them.", "values": {"magnetic_order": "antiferromagnetic", "kind_of_order_is_decided_in_this_method": true, "net_moment_μB_per_formula_unit": 0.0, "site_moments_μB": {"Zr": [0.49, -0.49]}, "list_of_orders": [{"order": "the ground state's order (spins opposed in none of the Zr–Zr pairs at 3.25 Å, 2/3 at 3.99 Å and none at 6.19 Å)", "energy_meV_per_magnetic_atom": -1.3}, {"order": "spins opposed in none of the Zr–Zr pairs at 3.25 Å, 2/3 at 3.99 Å and all at 6.19 Å", "energy_meV_per_magnetic_atom": -0.6}, {"order": "parallel spins", "energy_meV_per_magnetic_atom": 0}, {"order": "spins opposed in none of the Zr–Zr pairs at 3.25 Å, none at 3.99 Å and all at 6.19 Å", "energy_meV_per_magnetic_atom": 0.7}]}, "structure": {"cell": {"a": 7.231, "c": 6.188}, "sites": [["Zr", "3d", 0.1503, 0.8497, 0], ["Se", "1a", 0, 0, 0.2941], ["Cl", "1b", "1/3", "2/3", 0.7649], ["Cl", "3d", 0.4973, 0.5027, 0.2202], ["Cl", "3d", 0.8324, 0.1676, 0.7501]], "relaxed_in": "r²SCAN+rVV10", "starting_structure": "a calculated one from the Alexandria database"}, "ground_state": {"method": "r²SCAN+rVV10", "program": "dft", "energy_above_hull_meV_per_atom": 3}, "notes_on_the_results": {"notes": ["By their coarse meshes of k-points, the list's energies can be several meV off.", "Spins are parallel out to 3.26 Å, and opposed in 2/3 of the Zr–Zr pairs at 3.97 Å. The spins form (100) layers 2.8 to 3.4 Å apart, two up and two down.", "This is the lowest state found from 15 collinear starts. The list's distances and energies, per Zr, are from rougher runs with fewer k-points, on the structure relaxed from parallel spins. With the two compared states relaxed and with the full k-points, this state lies 2.2 meV per Zr below parallel spins. The list leaves out further states, from +124 up.", "In its magnetic order, a distortion shifts atoms by up to 0.01 Å, which is averaged out in the structure that is given."]}}